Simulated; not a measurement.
{"formula": "Sc2Te", "space_group": "Pnma", "property": "dilute substitutional solute", "of": {"solute": "Al"}, "method": {"name": "r²SCAN supercell, relaxed in a fixed cell and corrected for its strain", "program": "dft", "known_error": "In pure non-magnetic metals, plain r²SCAN missed 22 measured heats of solution by 0.13 eV on average and up to 0.5, 32 changes of volume by 0.6 Å³ and up to 3.8, with transition metals' the worst, and 18 bindings with a vacancy by 0.07 eV and up to 0.2, and all three heats at saturation were 0.3 to 0.7 eV too high; no compound was checked."}, "notes": ["One atom of Al took the place of one of Te or Sc in a supercell of 108 atoms that repeats every 10.7 Å, and the atoms were relaxed in the fixed cell. Each of nine unlike sites was calculated.", "An element's sites are numbered in the order in which the structure lists them.", "The values leave out spin–orbit coupling."], "structure": {"cell": {"a": 20.206, "b": 3.945, "c": 10.707}, "sites": [["Sc", "4c", 0.0091, 0.25, 0.1058], ["Sc", "4c", 0.1072, 0.25, 0.8401], ["Sc", "4c", 0.1642, 0.25, 0.5334], ["Sc", "4c", 0.2716, 0.25, 0.2535], ["Sc", "4c", 0.3633, 0.25, 0.5685], ["Sc", "4c", 0.4683, 0.25, 0.8795], ["Te", "4c", 0.1254, 0.25, 0.2764], ["Te", "4c", 0.2351, 0.25, 0.9685], ["Te", "4c", 0.4248, 0.25, 0.1435]], "relaxed_in": "r²SCAN", "starting_structure": "a calculated one from the Materials Project"}, "values": {"replaces": "Te", "site": ["Te", "4c", 0.4248, 0.25, 0.1435], "heat_of_solution_from_its_element_eV": -1.12, "chemical_potential_of_the_replaced_atom_for_that_heat_from_its_element_eV": -2.72, "heat_of_solution_at_saturation_eV": -0.04, "change_of_volume_Å3_per_solute_atom": -0.5}, "ground_state": {"method": "r²SCAN", "program": "dft", "energy_above_hull_meV_per_atom": 0, "magnetic_order": "none"}, "notes_on_the_results": {"notes": ["Its heat of solution on Te3 is −1.12 eV, counted from fcc Al (space group Fm-3m), so dissolving it gives off heat. That is for the growth of the host that favours the solute most, with a chemical potential, counted from the element at 0 K, of −2.72 eV for Te, in equilibrium with solid Sc₈Te₃ from the Materials Project. The heat would be −0.37 eV on Te2, −0.27 eV on Sc1, 0.05 eV on Te1, 0.48 eV on Sc2, 1.26 eV on Sc4, 1.29 eV on Sc5, 1.96 eV on Sc3 and 2.19 eV on Sc6, in the growth that favours each. So those differences needn't be site preferences. The Al prefers the site of Te3 to that of Sc1 by 0.92 eV where the host is grown poorest in Te, and the site of Te3 to that of Sc1 by 0.70 eV where it is poorest in Sc. At saturation the heat on Te3 is −0.04 eV, with chemical potentials, counted from the elements at 0 K, of −0.98 eV for Al and −2.62 eV for Te, in equilibrium with solid Sc₂Al from the Materials Project. With little or no cost even then, it may dissolve far beyond the dilute limit, or form a compound that isn't listed.", "With the Al on Te3, relaxing moves the nearest atoms: 9 Sc by 0.07 Å inwards on average. The Al ends 0.05 Å off the site, and as nearest neighbours has 9 Sc at 2.82 to 3.20 Å. By the cell's stress and the host's bulk modulus, each atom of Al would shrink the crystal by 0.5 Å³, or 2% of a mean atom's volume. This state has no moments, and no run started with one on the solute.", "On Te2 the Al would change the volume by −0.2 Å³, and has 8 Sc at 2.82 to 3.05 Å. On Sc1 it would change the volume by −7.4 Å³, and has 10 Sc at 2.84 to 3.68 Å and 2 Te at 3.11 to 3.56 Å. On Te1 it would change the volume by −0.7 Å³, and has 7 Sc at 2.77 to 2.91 Å. On Sc2 it would change the volume by −4.0 Å³, and has 3 Te at 2.94 to 3.15 Å and 8 Sc at 2.96 to 3.49 Å.", "No site between the atoms was calculated. Each cell was relaxed again after the Al had been pushed 0.3 Å off its place, so that no symmetry could hold it. That gained no more than 0.02 eV. A lower form may still have been missed. Zero-point motion and the entropy of vibrations are left out."]}, "run_times": {"this_property": ["Choice of a supercell: 2 s on 16 vCPUs (AMD EPYC).", "r²SCAN single point (36 atoms, 216 k-points): 6.0 min on 4 vCPUs (Intel Xeon Platinum 8124M).", "r²SCAN single point, 20 runs: from 59 s (36 atoms, 216 k-points) to 26 min (108 atoms, 72 k-points, spin-polarised) on 16 vCPUs (AMD EPYC), summing to 2.7 h.", "r²SCAN relaxation in a fixed cell, 29 runs (108 atoms, 8 k-points): from 87 s (4 steps) to 16 min (spin-polarised, 8 steps) on 16 vCPUs, summing to 1.8 h.", "Together these used 72 vCPU-hours.", "Its runs, timed or not, include those on the perfect crystal, but not any shared ones behind its elements' energies and its competing phases."]}}